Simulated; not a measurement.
{"formula": "NaSmTe2", "space_group": "R-3m", "property": "refractive index and optical absorption", "method": {"name": "r²SCAN+rVV10 by independent particles, moved to HSE06's gap, without excitons, local fields, phonons or spin–orbit coupling", "program": "our DFT code"}, "notes": ["The 4f electrons of Sm are held in the core, so every transition from or to them is missing, and the real crystal can absorb light below these onsets.", "The onsets share the error of HSE06's gap. In our tests on six semiconductors with 4f electrons in the core, HSE06's gap was narrower than the measured one, mostly an edge of absorption, by 0.35 eV on average and by up to 0.6.", "Coordinates of k are in the reciprocal axes of the conventional cell.", "The remaining notes are on the crystal's structure and ground state.", "Sm is calculated as trivalent, with its 4f electrons held in the core, so their moment and levels are left out. Its PAW file is pslibrary's, regenerated with an added f projector that was set by agreement with VASP.", "The gap in r²SCAN+rVV10 is typically 20 to 30% too narrow, by our tests.", "With spin–orbit coupling a gap in r²SCAN+rVV10 is usually too narrow, so it needn't be nearer the real one than the gap without.", "The ground state's values with spin–orbit coupling are our DFT code's without it, plus the changes that VASP finds in r²SCAN, since our DFT code can't add it with our PAW files that hold 4f electrons in the core."], "caution": "Some of these results are doubtful; see the notes after them.", "values": {"refractive_index_at_long_wavelengths": 2.63, "electronic_permittivity": 6.9, "refractive_index_at_589_nm": 2.98, "refractive_index_at_589_nm_by_polarisation": {"across c": 3.08, "along c": 2.77}, "birefringence_at_long_wavelengths": 0.172, "birefringence_at_589_nm": 0.308, "abbe_number": null, "onset_of_direct_absorption_at_1_per_μm_eV": 2.82, "onset_above_band_gap_eV": 1.1, "onset_of_direct_absorption_at_10_per_μm_eV": 2.87, "direct_absorption_at_589_nm_per_μm": 0, "efficiency_of_an_ideal_solar_cell_0.5_μm_thick_by_direct_absorption_percent": 3.7}, "structure": {"cell": {"a": 4.469, "c": 22.27}, "sites": [["Na", "3a", 0, 0, 0], ["Sm", "3b", 0, 0, 0.5], ["Te", "6c", 0, 0, 0.2467]], "relaxed_in": "r²SCAN+rVV10", "starting_structure": "a calculated one from the Materials Project"}, "ground_state": {"method": "r²SCAN+rVV10", "program": "our DFT code", "energy_above_hull_meV_per_atom": 0, "magnetic_order_without_4f_moments": "none"}, "notes_on_the_results": {"notes": ["Every transition is moved up by 0.43 eV, which makes the least direct gap 2.82 eV, as in HSE06. The band gap in HSE06 is 1.72 eV, and without phonons nothing is absorbed between the two.", "The transition across r²SCAN+rVV10's least direct gap, at the zone-boundary point k = (0, 0.5, 1), is allowed: its Kane energy 2|p|²/m is 2.37 eV, as a mean over polarisations (3.6 across c and 0.00 along c). Another strong transition lies only 0.07 eV higher, and isn't counted.", "The polarisations' onsets lie close together: their spread, from where one reaches 1 per μm to where all do, is 0.04 eV.", "Up to 10 eV, the mean ε₂, smoothed, has peaks of 15 at 3.1 eV, 11 at 5.3 eV and 3.3 at 9.2 eV.", "The mean index rises by 0.4596 from 656 to 486 nm, for an Abbe number of 4.3, which doesn't count, since with phonons the crystal would absorb some of that light across its indirect gap.", "Sunlight (AM1.5G) offers 21.8 mA/cm² above the band gap of 1.72 eV, of which a film 500 nm thick on a mirror, with no reflection at its front, absorbs 2.9 by direct transitions. With only the radiative loss of a perfect absorber with that gap, a film's efficiency would be 3.7%. With so indirect a gap a real film also absorbs with a phonon's help, as silicon does, and could be far more efficient.", "Spin–orbit coupling, which is left out, narrows the least direct gap by an estimated 0.32 eV, and may move the onsets by as much. A solar cell's efficiency could be far from this one.", "The remaining notes are on the crystal's structure and ground state.", "The ground state's band edges weren't searched for again with spin–orbit coupling, so its gap with that may be too wide."], "on_the_method": {"known_error": "We have no test with 4f electrons held in the core, and in our tests on 54 other crystals with direct gaps over 1.2 eV, it missed the refractive index measured below the gap by 3% on average."}}, "run_times": {"this_property": ["Our DFT code, HSE06 single point with band energies (4 atoms, 108 k-points, bands at 2 k-points): 33 s on 16 vCPUs (AMD EPYC).", "Our DFT code, r²SCAN+rVV10 single point with independent-particle optics, 2 runs (4 atoms, 196 k-points): 11 s (1 k-point for the optics, 14 empty bands) and 2.5 min (28 empty bands) on 4 vCPUs (AMD EPYC).", "Together these used 19 vCPU-minutes."]}}